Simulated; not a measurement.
{"material": "amorphous Al₄₆La₂₄B₁₆Si₁₄ oxide", "nominal_atomic_percent": {"Al": 17.9, "B": 6.23, "La": 9.34, "O": 61.09, "Si": 5.45}, "how_its_cells_were_made": "The learned potential PET-MAD-S 1.6 cooled 6 melts of about 101 atoms (starting temperature 3800 to 4200 K) at 110 to 120 K/ps, with its pressure corrected to DFT's, to 45% of their starting temperature, and then to 300 K in a few ps. VASP, in r²SCAN+rVV10 without spin, then relaxed each glass's atoms and volume at 0 K. Springs kept the hot anions from pairing. So fast a quench leaves more disorder than a real glass has, and the composition may really crystallise or unmix.", "cell": "Number 4 of 6. One cell's values scatter about the glass's.", "atoms_in_the_cell": {"Al": 19, "B": 6, "La": 9, "O": 63, "Si": 6}, "structure": {"method": "A learned potential's quench, last relaxed in r²SCAN+rVV10 by our DFT code.", "cubic_cell_side_angstrom": 11.085, "positions_angstrom": {"Al": [[7.61, 0.31, 4.82], [1.18, 1.61, 5.86], [7.8, 8.47, 3.61], [3.45, 1.64, 1.74], [8.42, 1.22, 2.16], [5.96, 5.81, 4.6], [0.8, 0.16, 8.55], [10.24, 5.61, 0.65], [0.31, 8.03, 0.63], [8.4, 8.08, 0.36], [8.87, 4.38, 3.29], [3.43, 1.6, 7.94], [1.63, 6.22, 2.75], [4.2, 4.25, 2.6], [5.52, 8.83, 4.93], [4.46, 4.06, 9.54], [0.99, 9.7, 6.26], [2.1, 4.22, 0.74], [6.54, 6.51, 9.32]], "B": [[6.06, 1.62, 2.75], [4.05, 10.12, 2.7], [6.6, 2.44, 9.45], [8.97, 4.9, 9.19], [7.01, 8.72, 7.89], [2.69, 9.05, 10.54]], "La": [[4.48, 7.16, 0.83], [8.81, 1.64, 7.68], [6.01, 10.69, 10.77], [3.45, 7.83, 7.75], [8.58, 5.27, 6.31], [5.72, 3.15, 6.03], [0.28, 0.36, 2.91], [1.24, 4.28, 8.56], [7.2, 4.2, 0.84]], "O": [[8.5, 9.75, 10.73], [4.73, 0.47, 8.35], [0.92, 3.6, 6.24], [9.0, 0.45, 3.61], [10.6, 8.99, 6.82], [5.04, 5.71, 9.69], [7.31, 1.35, 9.87], [10.55, 0.01, 9.67], [9.05, 5.38, 1.89], [6.83, 2.99, 8.25], [4.67, 4.66, 4.22], [6.72, 0.9, 1.74], [8.16, 8.48, 1.98], [8.19, 3.0, 6.06], [0.88, 11.0, 5.09], [6.38, 7.47, 4.08], [2.15, 6.18, 8.18], [7.95, 5.7, 8.69], [2.0, 8.44, 5.61], [6.27, 5.4, 6.31], [0.75, 2.35, 4.16], [6.83, 10.05, 8.31], [4.0, 3.26, 8.04], [0.15, 1.25, 7.33], [3.33, 0.18, 2.72], [2.12, 1.34, 9.22], [2.85, 5.58, 1.64], [3.96, 8.83, 10.08], [2.55, 7.65, 3.12], [2.81, 3.24, 2.05], [4.71, 9.55, 1.66], [4.06, 9.44, 3.98], [8.76, 10.73, 6.1], [6.07, 7.82, 8.27], [8.06, 8.34, 7.13], [1.67, 1.3, 0.91], [2.09, 10.27, 10.5], [10.89, 9.69, 0.9], [7.47, 5.0, 4.08], [6.92, 7.28, 10.87], [9.82, 4.31, 8.3], [0.52, 4.59, 0.17], [6.54, 0.78, 6.39], [1.5, 5.04, 3.98], [1.98, 8.01, 11.08], [9.06, 4.73, 10.53], [4.28, 7.41, 5.34], [2.95, 3.92, 10.36], [9.09, 8.32, 4.78], [1.78, 10.0, 7.8], [0.29, 6.74, 1.81], [6.85, 9.86, 4.32], [5.03, 2.45, 2.36], [5.72, 3.07, 10.33], [8.45, 2.93, 2.38], [5.09, 9.61, 6.47], [2.85, 1.49, 6.34], [5.37, 5.2, 1.64], [10.14, 4.43, 4.47], [9.94, 7.28, 10.95], [9.58, 0.77, 0.95], [6.47, 1.55, 4.02], [4.0, 0.98, 0.11]], "Si": [[3.1, 8.16, 4.51], [2.46, 0.73, 10.73], [9.17, 9.15, 6.16], [5.74, 10.83, 7.31], [0.59, 3.92, 4.68], [9.87, 10.6, 11.04]]}}, "density": {"method": "The volume that VASP's r²SCAN+rVV10 gave after the learned potential's quench.", "known_error": "It was 4% from the measured density (root mean square) in 45 oxide glasses and dense films.", "g_per_cm3": 3.66}, "thermal_conductivity": {"method": "Calculated by the harmonic theory of Allen and Feldman, in r²SCAN+rVV10 without spin, by our plane-wave PAW DFT code. That relaxed the cell's atoms again at its volume, to 0.003 eV/Å, and found its force constants by perturbation theory, at 500 eV and Γ. They were interpolated to 4×4×4 wavevectors, with the long-ranged forces of the Born charges. A mode's diffusivity sums its couplings to the others by the heat flux, and we gave that sum's delta function a Gaussian's standard deviation of 1.3 meV, which is four spacings of the lower half of the modes. The modes have Bose–Einstein statistics, and the structure is frozen at every temperature. Anharmonicity, the long free paths of sound waves, any electrons' heat and a film's interfaces are left out.", "known_error": "It usually reads low, and it failed its check on films. For about 55 bulk oxide glasses at room temperature, it gave a median 0.8 of the measured value, and 0.65 to 1.1 for eight in ten. About a quarter of those were measured as diffusivities, which we multiplied by our own heat capacities. For 19 oxide and nitride films the median was 0.8 too, but that range was 0.5 to 1.6, and it predicted the changes between one laboratory's films no better than assuming none. In–Zn and In–Ga–Zn oxides read 0.45 to 0.75, and no oxide of Hf or Zr could be checked. Other temperatures are nearly unchecked, and the cold values can be much lower still, as Si₃N₄'s was at 100 K.", "cautions": ["Some of these results are doubtful; see the notes after them."], "at_300_k_w_per_m_k": 0.807, "along_x_y_and_z_at_300_k_w_per_m_k": [0.793, 0.835, 0.792], "by_temperature_w_per_m_k": {"100 K": 0.393, "150 K": 0.553, "200 K": 0.666, "250 K": 0.748, "300 K": 0.807, "400 K": 0.883, "500 K": 0.928, "600 K": 0.956}, "notes_on_the_results": {"cautions": ["In this cell, some interpolated modes away from Γ are imaginary, and are left out."]}}, "dielectric_response": {"method": "Perturbation theory in r²SCAN+rVV10 by our DFT code, on a shifted 2×2×2 mesh, with the ions' part from the harmonic modes at Γ. One soft mode can dominate that part in a cell.", "known_error": "These weren't themselves checked against measurements. In 356 oxide cells both constants were a median 2% above those of a method in VASP, whose static constant erred by about 25% against measured oxides. That one was 1.6 to 1.8 times too high for five of nine films with much La or Zr, and only 0.4 to 0.6 of the four highest measured constants, those of Nb₂O₅, SrTa₂O₆, LaLuO₃ and a bismuth borate.", "electronic_dielectric_constant": 2.89, "static_dielectric_constant": 13.0, "mean_born_charges_e": {"Al": 2.68, "B": 2.13, "La": 3.9, "O": -1.87, "Si": 3.16}}, "run_times": ["r²SCAN+rVV10 relaxation, perturbation theory with a field and Allen–Feldman sums in our DFT code (103 atoms): 569 s on 16 vCPUs (AMD EPYC)."]}